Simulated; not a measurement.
{"property": "XPS core-level shifts at a defect", "host": "germanium", "formula": "Ge", "space_group": "Fd-3m", "defect": "B on a site of Ge next to an interstitial Li", "symbol": "B_Ge–Li_i(0)", "charge": 0, "series": ["Core-level shifts of B in germanium", "Core-level shifts of Li in germanium", "Core-level shifts of the host's atoms around a guest on a site of Ge next to an interstitial Li in germanium"], "method": "Every value is calculated by DFT, and not measured, in the plane-wave PAW program VASP 6.6.1. The cell has 216 sites, on the measured lattice (at 298 K, doi:10.1107/S0021889875010965), with one mean-value k-point, a cutoff of 410 eV, a finer grid for the density than usual and the PAW files B_GW, Ge_GW and Li_GW. The Ge that gets a hole has Ge_d_GW instead, whose d shell is in the valence, both with the hole and without, but not in the relaxation or the table of atoms. The start is the lowest state of this charge in an earlier search of many sites, shapes and spins, in r²SCAN and HSE06. Its relaxation is in the meta-GGA r²SCAN, as a closed shell. That state's bonds, charges and core levels are used to choose at most three atoms, within 5.5 Å of the defect. On that structure, r²SCAN, the screened hybrid HSE06 and the GGA PBEsol give each one's binding energy as the difference of two total energies (ΔSCF), without and with a whole core hole. Its electron leaves the cell, the valence electrons relax, and the atoms and the other core electrons are held. The hole has no spin, and there is no spin–orbit coupling. Such an energy holds a constant of the PAW file, so only its shift is given, from a reference in the same supercell. Our own code aligns each cell with the perfect one by its far atoms' core levels, and takes out the potential of a charged defect's images, as Kumagai and Oba's point charges (Phys. Rev. B 89, 195205) in the crystal's calculated static permittivity. Bader charges are from critic2, with the smooth valence density summed in the whole density's basins, so they can differ from all-electron ones. The warm-ups start from neutral atoms' density, which in a charged cell draws a harmless warning from VASP's mixer (BRMIX).", "definitions": "A positive shift is to a higher binding energy. It's that between two peaks of one sample, with one Fermi level, in the limit of few defects. A defect that moves the Fermi level also moves all the peaks together, which isn't counted. A charged defect's own potential is counted, with no screening by free carriers or by a nearby defect of the other sign. The initial-state part is from the Kohn–Sham core level in the ground state, and the screening part is the rest, which is negative where the electrons screen the hole better than at the reference. The final state is the one that an SCF with a closed shell reached, and there are no satellites, widths or intensities. Few atoms lie beside a dilute defect, so a shift doesn't show that its peak could be seen. A small v is a vacancy.", "lab_check": "This method missed its lab check, whose mark was a mean miss of 25%. On 36 shifts of a host's atom with one or two known bonds changed, r²SCAN's mean miss was 0.63 eV, or 56% of the measured shifts' mean size (59% in HSE06 and 52% in PBEsol). Of the 34 that were measured at 0.3 eV or more, it gave 33 the right sign and 1 almost no shift, but it gave the smaller shift of Si–H in silicon the wrong sign. All are lines of O, C, Si, Ge or As, so no metal's line was checked, and none was measured at a lone defect in a bulk crystal. They are of the same bond at a surface, at an interface or in a film, where its strain, screening and charge differ. Our shift was too large in 13 of the 14 where our defect was charged (mostly O–H), and too small in 15 of the 22 where it was neutral. On 6 shifts between two forms of a guest, mostly in heavily doped or implanted samples, r²SCAN's mean miss was 2.55 eV (89%), with every sign right. Most of that miss is from two shifts in SiO₂ between forms of opposite charge, which it made about 2.5 times too large.", "known_error": "In our tests in r²SCAN, a cell about twice as large moved 35 shifts at 16 charged defects by a mean 0.02 eV (1.5% of their mean size) and at most 0.08, and 12 shifts at 6 neutral ones by a mean 0.04 eV (6%) and at most 0.15, at a deep defect in silicon. A cutoff of 600 eV with harder PAW files for the light elements moved 20 shifts by a mean 0.01 eV (0.7%). Like atoms' core levels in the perfect cells differ by up to 0.04 eV, and mostly by under 0.01, so a shift of under 0.1 eV means little. Searching 61 defects again, with three times the random moves, found a lower state at 7 of their 183 stable charges (4%).", "notes": ["With one k-point, atoms that should be alike beside a deep defect in silicon can differ in their places and shifts, and the most shifted of them is the one given. This host's narrow gap probably gives it the same error.", "In our test on one pair of gas molecules, the frozen core of this PAW file for B made the B 1s shift 7% larger than all-electron ΔSCF's in PySCF."], "lines": [{"line": "B 1s", "atom": "B1", "which": "the defect's own B", "neighbours_in_r²SCAN": "4 Ge at 2.15 to 2.19 Å and 1 Li at 2.29 Å", "Bader_charge_in_r²SCAN_e": -0.42, "against": "the line of B_Ge(-1) in the same crystal", "shift_eV": {"r²SCAN": 0.42, "HSE06": 0.43, "PBEsol": 0.39}, "agreement_between_methods": "The three methods agree on the sign. They span 0.04 eV, or 10% of their mean size.", "parts_in_r²SCAN_eV": {"initial_state": 0.44, "screening": -0.02}, "alignment_and_images_included_in_r²SCAN_eV": 0.16, "reference_sites_in_r²SCAN": [{"neighbours": "4 Ge at 2.14 to 2.15 Å", "Bader_charge_e": -0.29}]}, {"line": "Li 1s", "atom": "Li2", "which": "the defect's own Li", "neighbours_in_r²SCAN": "1 B at 2.29 Å and 9 Ge at 2.53 to 2.91 Å", "Bader_charge_in_r²SCAN_e": 0.83, "against": "the line of Li_i(+1) in the same crystal", "shift_eV": {"r²SCAN": -0.48, "HSE06": -0.5, "PBEsol": -0.45}, "agreement_between_methods": "The three methods agree on the sign. They span 0.05 eV, or 10% of their mean size.", "parts_in_r²SCAN_eV": {"initial_state": -0.49, "screening": 0.01}, "alignment_and_images_included_in_r²SCAN_eV": -0.17, "reference_sites_in_r²SCAN": [{"neighbours": "10 Ge at 2.53 to 2.86 Å", "Bader_charge_e": 0.84}]}, {"line": "Ge 2p", "atom": "Ge6", "which": "the Ge whose bonds the defect changes most, or one of several such, which is on or near a site of its own, 2.2 Å from the nearest part of the defect", "neighbours_in_r²SCAN": "1 B at 2.19 Å, 3 Ge at 2.47 to 2.54 Å and 1 Li at 2.64 Å", "Bader_charge_in_r²SCAN_e": 0.03, "against": "the line of Ge in the perfect crystal", "shift_eV": {"r²SCAN": 0.03, "HSE06": 0.04, "PBEsol": 0.04}, "agreement_between_methods": "The three methods agree that it's within 0.1 eV of zero. They span 0.01 eV.", "parts_in_r²SCAN_eV": {"initial_state": 0.01, "screening": 0.02}, "alignment_and_images_included_in_r²SCAN_eV": -0.02, "reference_sites_in_r²SCAN": [{"neighbours": "4 Ge at 2.45 Å", "Bader_charge_e": 0.0}]}], "structure_in_r²SCAN": {"shape": "One B lies on a 4-fold site of Ge, with 4 Ge at 2.15 to 2.19 Å and 1 Li at 2.29 Å. One Li lies between the sites, with 1 B at 2.29 Å and 9 Ge at 2.53 to 2.91 Å. Those two atoms are 2.29 Å apart.", "largest_force_eV_per_Å": 0.03, "triplet_above_the_closed_shell_at_this_structure_and_k_point_eV": 0.68, "nearest_and_most_shifted_atoms": {"columns": "atom, x, y and z (Å from the defect's middle), Bader charge (e), and initial-state shift (eV; B 1s, Ge 2p and Li 1s) from its own site in the perfect crystal, or for one of the defect's own atoms from its reference. The initial-state shifts of Ge are rough here, with the d shell frozen, which has moved them by up to 0.6 eV, or more than their size", "rows": ["B1 -0.659 -0.660 0.660 -0.42 +0.44", "Li2 0.660 0.661 -0.660 +0.83 -0.49", "Ge3 -1.900 -1.901 1.900 +0.13 -0.01", "Ge4 0.577 0.577 1.979 +0.03 +0.06", "Ge5 0.577 -1.980 -0.577 +0.03 +0.06", "Ge6 -1.979 0.576 -0.577 +0.03 +0.06", "Ge7 2.147 2.147 0.744 -0.15 +0.12", "Ge8 -0.744 2.146 -2.147 -0.15 +0.12", "Ge9 2.147 -0.744 -2.147 -0.15 +0.12", "Ge10 0.743 3.565 -0.743 -0.06 +0.08", "Ge11 3.566 0.743 -0.743 -0.06 +0.08", "Ge12 0.743 0.743 -3.566 -0.06 +0.08", "Ge13 -3.428 -0.674 3.428 -0.01 -0.05", "Ge14 -0.674 -3.429 3.428 -0.01 -0.05", "Ge15 -3.428 -3.429 0.673 -0.01 -0.05", "Ge16 2.118 -0.668 3.454 +0.00 -0.01", "Ge17 3.582 3.582 2.110 +0.02 +0.12", "Ge18 -2.111 3.582 -3.583 +0.02 +0.12", "Ge19 3.581 -2.111 -3.582 +0.02 +0.12"]}, "references": {"B_Ge(-1)": "One B lies on a 4-fold site of Ge, with 4 Ge at 2.14 to 2.15 Å.", "Li_i(+1)": "One Li lies between the sites, with 10 Ge at 2.53 to 2.86 Å."}, "primitive_cell_Å": ["0.0000 2.8289 -2.8289", "-2.8285 -2.8288 0.0000", "0.0000 2.8289 2.8289"], "supercell_matrix": [[3, 6, 3], [3, 0, 3], [3, 0, -3]], "nearest_image_Å": 17}, "run_times": ["r²SCAN relaxation in VASP, with core levels and a triplet's single point, 3 runs (216 to 217 atoms): 1,087 to 1,664 s each on 16 vCPUs (AMD EPYC).", "r²SCAN relaxation of the perfect cell in VASP, with core levels (216 atoms): 403 s on 16 vCPUs (AMD EPYC).", "r²SCAN single point in VASP, and its Bader charges in critic2, 4 runs (216 to 217 atoms): 751 to 1,095 s each on 16 vCPUs (AMD EPYC).", "r²SCAN single points without a core hole and with each, in VASP, from a semilocal warm-up, 5 runs (216 to 217 atoms): 751 to 1,184 s each on 16 vCPUs (AMD EPYC, Intel Xeon).", "HSE06 single point without a core hole, in VASP, from a semilocal warm-up, 6 runs (216 to 217 atoms): 1,335 to 2,306 s each on 16 vCPUs (AMD EPYC, Intel Xeon).", "HSE06 single point with a core hole, in VASP, from a semilocal warm-up, 6 runs (216 to 217 atoms): 1,292 to 2,128 s each on 16 vCPUs (AMD EPYC, Intel Xeon).", "PBEsol single points without a core hole and with each, in VASP, from a semilocal warm-up, 5 runs (216 to 217 atoms): 326 to 651 s each on 16 vCPUs (AMD EPYC, Intel Xeon).", "PBEsol single point without a core hole, in VASP, from a semilocal warm-up (216 atoms): 180 s on 16 vCPUs (AMD EPYC)."]}